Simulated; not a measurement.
{"formula": "Ca8As5H", "space_group": "I-4", "property": "spin–orbit splittings at the band edges", "method": {"name": "r²SCAN with spin–orbit coupling", "program": "dft", "known_error": "In our tests on 11 semiconductors with no atom heavier than tellurium, r²SCAN's split-off energies were typically 5% under the measured ones (in Carrier and Wei, arXiv:cond-mat/0403409), while its gaps are usually too narrow, and its spin splittings have had only one test against measurement (Sakano et al., arXiv:1205.3005)."}, "notes": ["The bands, and so the gap, were made self-consistent with spin–orbit coupling, with no atom moved.", "Coordinates of k are in the reciprocal axes of the conventional cell.", "The remaining notes are on the crystal's structure and ground state.", "The gap in r²SCAN+rVV10 is typically 20 to 30% too narrow, by our tests."], "values": {"r²SCAN_gap_without_the_coupling_eV": 1.65, "r²SCAN_gap_with_the_coupling_eV": 1.59, "valence_top_at": "Γ", "conduction_bottom_at": "zone-boundary point k = (0.5, 0.5, 0)", "valence_spin_splitting_meV": 0, "valence_spin_splitting_coefficient_α_eV_Å": "under 0.05", "conduction_spin_splitting_meV": 0, "conduction_spin_splitting_coefficient_α_eV_Å": "under 0.05"}, "structure": {"cell": {"a": 8.807, "c": 8.921}, "sites": [["Ca", "8g", 0.0657, 0.18, 0.3013], ["Ca", "8g", 0.0753, 0.3126, 0.928], ["As", "2a", 0, 0, 0], ["As", "8g", 0.1325, 0.2501, 0.6159], ["H", "2c", 0, 0.5, 0.25]], "relaxed_in": "r²SCAN+rVV10", "starting_structure": "a calculated one from the Alexandria database"}, "ground_state": {"method": "r²SCAN+rVV10", "program": "dft", "energy_above_hull_meV_per_atom": 60, "magnetic_order": "none"}, "notes_on_the_results": {"notes": ["Without the coupling, neither edge is a threefold level that lies clear of the other bands, so no split-off energy is given.", "Spins at the valence edge: the band's two branches lie within 1 meV of each other. Near Γ they have no splitting that is linear in k, or one with a coefficient under 0.05 eV Å. The fit gives about 0.022, which is too small to be resolved here.", "Spins at the conduction edge: the band's two branches lie within 1 meV of each other. Near the zone-boundary point k = (0.5, 0.5, 0) they have no splitting that is linear in k, or one with a coefficient under 0.05 eV Å. The fit gives about 0.014, which is too small to be resolved here."]}, "run_times": {"this_property": ["r²SCAN single point, 2 runs (14 atoms): 12 s (3×3×3 k-mesh) and 25 s (108 k-points) on 4 vCPUs (Intel Xeon).", "r²SCAN single point with band energies, 2 runs (14 atoms, 3×3×3 k-mesh): 22 s (bands at 45 k-points) and 27 s (bands at 44 k-points) on 16 vCPUs (Intel Xeon).", "r²SCAN single point with band energies (14 atoms, 3×3×3 k-mesh, bands at 15 k-points): 21 s on 4 vCPUs (Intel Xeon).", "r²SCAN+SOC single point with band energies (14 atoms, 3×3×3 k-mesh, with a search for the band edges over many further k-points): 81 s on 16 vCPUs (Intel Xeon).", "Together these used 39 vCPU-minutes."]}}